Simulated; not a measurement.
{"series": "Responses to fields and strains: Fluorite oxides with 1 Gd on cation sites, 1 Sc on cation sites and 1 anion vacancy, in a cell of 32 formula units, stress-free", "what_changes": "the host", "about": "These values are gathered from the members' own records, and the series may have further members that aren't given here. A pair of members is compared in the methods that have both. The methods disagree on it if two put it in opposite orders, each by more than any stated margin, and it's otherwise too close to tell if one is within that margin. Signs are counted likewise. A percentage is null where the mean size is within the margin. Agreement between methods doesn't show that they're right.", "quantities": [{"quantity": "the polar phase's mean static permittivity", "methods_and_checks": ["DFT, for one domain at 0 K, from structures that the learned potential PET-MAD proposed. Each functional has its own relaxations. Against measurements, the static permittivity of stress-free cells in r²SCAN+rVV10 had errors of −31 to +145% (8 values) in HfO2 and its alloys and −11 to +27% (6 values) in ZrO2 and its alloys."], "members": [{"member": "Hf0.5Zr0.5O2", "r²SCAN+rVV10": 23.4, "r²SCAN": 24.1, "PBEsol": 24.8, "LDA": 23.4, "HSE06": 23.2}, {"member": "HfO2", "r²SCAN+rVV10": 20.9, "r²SCAN": 21.5, "PBEsol": 22.2, "LDA": 21.0, "HSE06": 20.7}, {"member": "ZrO2", "r²SCAN+rVV10": 24.9, "r²SCAN": 25.7, "PBEsol": 26.2, "LDA": 24.6, "HSE06": 24.7}], "agreement": {"margin": 0.2, "all methods": {"on_each_member's_sign": {"agree": 3, "disagree": 0}, "on_each_pair's_order": {"agree": 3, "disagree": 0}}, "r²SCAN against r²SCAN+rVV10": {"on_each_member's_sign": {"agree": 3, "disagree": 0}, "on_each_pair's_order": {"agree": 3, "disagree": 0}, "mean_difference": 0.7, "mean_absolute_difference_as_percent_of_the_mean_size": 3.0, "mean_absolute_difference_in_changes_between_members_as_percent_of_their_mean_size": 5.0}, "PBEsol against r²SCAN+rVV10": {"on_each_member's_sign": {"agree": 3, "disagree": 0}, "on_each_pair's_order": {"agree": 3, "disagree": 0}, "mean_difference": 1.33, "mean_absolute_difference_as_percent_of_the_mean_size": 5.8, "mean_absolute_difference_in_changes_between_members_as_percent_of_their_mean_size": 2.5}, "LDA against r²SCAN+rVV10": {"on_each_member's_sign": {"agree": 3, "disagree": 0}, "on_each_pair's_order": {"agree": 3, "disagree": 0}, "mean_difference": -0.0667, "mean_absolute_difference_as_percent_of_the_mean_size": 0.6, "mean_absolute_difference_in_changes_between_members_as_percent_of_their_mean_size": 10.0}, "HSE06 against r²SCAN+rVV10": {"on_each_member's_sign": {"agree": 3, "disagree": 0}, "on_each_pair's_order": {"agree": 3, "disagree": 0}, "mean_difference": -0.2, "mean_absolute_difference_as_percent_of_the_mean_size": 0.9, "mean_absolute_difference_in_changes_between_members_as_percent_of_their_mean_size": 0.0}}}, {"quantity": "the polar phase's e33, in C/m²", "methods_and_checks": ["DFT, for one domain at 0 K, from structures that the learned potential PET-MAD proposed. Each functional has its own relaxations. Signs are for an axis along the polarisation, as counted from the fluorite structure. This quantity wasn't checked against measurements in HfO2 or ZrO2."], "members": [{"member": "Hf0.5Zr0.5O2", "r²SCAN+rVV10": -1.47, "r²SCAN": -1.29, "PBEsol": -1.35, "LDA": -1.55, "HSE06": -1.22}, {"member": "HfO2", "r²SCAN+rVV10": -1.29, "r²SCAN": -1.17, "PBEsol": -1.23, "LDA": -1.37, "HSE06": -1.18}, {"member": "ZrO2", "r²SCAN+rVV10": -1.49, "r²SCAN": -1.3, "PBEsol": -1.39, "LDA": -1.63, "HSE06": -1.21}], "agreement": {"margin": 0.015, "all methods": {"on_each_member's_sign": {"agree": 3, "disagree": 0}, "on_each_pair's_order": {"agree": 2, "disagree": 0, "too_close_to_tell": 1}}, "r²SCAN against r²SCAN+rVV10": {"on_each_member's_sign": {"agree": 3, "disagree": 0}, "on_each_pair's_order": {"agree": 2, "disagree": 0, "too_close_to_tell": 1}, "mean_difference": 0.163, "mean_absolute_difference_as_percent_of_the_mean_size": 11.5, "mean_absolute_difference_in_changes_between_members_as_percent_of_their_mean_size": 35.0}, "PBEsol against r²SCAN+rVV10": {"on_each_member's_sign": {"agree": 3, "disagree": 0}, "on_each_pair's_order": {"agree": 3, "disagree": 0}, "mean_difference": 0.0933, "mean_absolute_difference_as_percent_of_the_mean_size": 6.6, "mean_absolute_difference_in_changes_between_members_as_percent_of_their_mean_size": 30.0}, "LDA against r²SCAN+rVV10": {"on_each_member's_sign": {"agree": 3, "disagree": 0}, "on_each_pair's_order": {"agree": 3, "disagree": 0}, "mean_difference": -0.1, "mean_absolute_difference_as_percent_of_the_mean_size": 7.1, "mean_absolute_difference_in_changes_between_members_as_percent_of_their_mean_size": 30.0}, "HSE06 against r²SCAN+rVV10": {"on_each_member's_sign": {"agree": 3, "disagree": 0}, "on_each_pair's_order": {"agree": 2, "disagree": 0, "too_close_to_tell": 1}, "mean_difference": 0.213, "mean_absolute_difference_as_percent_of_the_mean_size": 15.1, "mean_absolute_difference_in_changes_between_members_as_percent_of_their_mean_size": 85.0}}}, {"quantity": "the polar phase's d33 with its plane clamped, in pm/V", "methods_and_checks": ["DFT, for one domain at 0 K, from structures that the learned potential PET-MAD proposed. Each functional has its own relaxations. Signs are for an axis along the polarisation, as counted from the fluorite structure. This quantity wasn't checked against measurements in HfO2 or ZrO2."], "members": [{"member": "Hf0.5Zr0.5O2", "r²SCAN+rVV10": -3.83, "r²SCAN": -3.32, "PBEsol": -3.64, "LDA": -4.03, "HSE06": -3.06}, {"member": "HfO2", "r²SCAN+rVV10": -3.27, "r²SCAN": -2.94, "PBEsol": -3.25, "LDA": -3.48, "HSE06": -2.91}, {"member": "ZrO2", "r²SCAN+rVV10": -4.01, "r²SCAN": -3.47, "PBEsol": -3.88, "LDA": -4.4, "HSE06": -3.12}], "agreement": {"margin": 0.05, "all methods": {"on_each_member's_sign": {"agree": 3, "disagree": 0}, "on_each_pair's_order": {"agree": 3, "disagree": 0}}, "r²SCAN against r²SCAN+rVV10": {"on_each_member's_sign": {"agree": 3, "disagree": 0}, "on_each_pair's_order": {"agree": 3, "disagree": 0}, "mean_difference": 0.46, "mean_absolute_difference_as_percent_of_the_mean_size": 12.4, "mean_absolute_difference_in_changes_between_members_as_percent_of_their_mean_size": 28.4}, "PBEsol against r²SCAN+rVV10": {"on_each_member's_sign": {"agree": 3, "disagree": 0}, "on_each_pair's_order": {"agree": 3, "disagree": 0}, "mean_difference": 0.113, "mean_absolute_difference_as_percent_of_the_mean_size": 3.1, "mean_absolute_difference_in_changes_between_members_as_percent_of_their_mean_size": 23.0}, "LDA against r²SCAN+rVV10": {"on_each_member's_sign": {"agree": 3, "disagree": 0}, "on_each_pair's_order": {"agree": 3, "disagree": 0}, "mean_difference": -0.267, "mean_absolute_difference_as_percent_of_the_mean_size": 7.2, "mean_absolute_difference_in_changes_between_members_as_percent_of_their_mean_size": 25.7}, "HSE06 against r²SCAN+rVV10": {"on_each_member's_sign": {"agree": 3, "disagree": 0}, "on_each_pair's_order": {"agree": 3, "disagree": 0}, "mean_difference": 0.673, "mean_absolute_difference_as_percent_of_the_mean_size": 18.2, "mean_absolute_difference_in_changes_between_members_as_percent_of_their_mean_size": 71.6}}}, {"quantity": "the tetragonal phase's mean static permittivity", "methods_and_checks": ["DFT, for one domain at 0 K, from structures that the learned potential PET-MAD proposed. Each functional has its own relaxations. Against measurements, the static permittivity of stress-free cells in r²SCAN+rVV10 had errors of −31 to +145% (8 values) in HfO2 and its alloys and −11 to +27% (6 values) in ZrO2 and its alloys."], "members": [{"member": "Hf0.5Zr0.5O2", "note": "In r²SCAN and HSE06 the tetragonal cell has distorted with the cell's own period, and only 53% of the Hf and Zr that could have eight bonds keep them. That can halve its permittivity. The other methods are in a less distorted form.", "r²SCAN+rVV10": 52.4, "r²SCAN": 36.2, "PBEsol": 55.9, "LDA": 42.0, "HSE06": 33.8}, {"member": "HfO2", "note": "In every method the tetragonal cell has distorted with the cell's own period, and only 42 to 61% of the Hf and Zr that could have eight bonds keep them. That can halve its permittivity.", "r²SCAN+rVV10": 36.7, "r²SCAN": 34.0, "PBEsol": 35.8, "LDA": 36.2, "HSE06": 31.8}, {"member": "ZrO2", "r²SCAN+rVV10": 44.8, "r²SCAN": 51.5, "PBEsol": 48.0, "LDA": 38.0, "HSE06": 47.8}], "agreement": {"margin": 0.4, "all methods": {"on_each_member's_sign": {"agree": 3, "disagree": 0}, "on_each_pair's_order": {"agree": 2, "disagree": 1}}, "r²SCAN against r²SCAN+rVV10": {"on_each_member's_sign": {"agree": 3, "disagree": 0}, "on_each_pair's_order": {"agree": 2, "disagree": 1}, "mean_difference": -4.07, "mean_absolute_difference_as_percent_of_the_mean_size": 19.1, "mean_absolute_difference_in_changes_between_members_as_percent_of_their_mean_size": 145.9}, "PBEsol against r²SCAN+rVV10": {"on_each_member's_sign": {"agree": 3, "disagree": 0}, "on_each_pair's_order": {"agree": 3, "disagree": 0}, "mean_difference": 1.93, "mean_absolute_difference_as_percent_of_the_mean_size": 5.7, "mean_absolute_difference_in_changes_between_members_as_percent_of_their_mean_size": 28.0}, "LDA against r²SCAN+rVV10": {"on_each_member's_sign": {"agree": 3, "disagree": 0}, "on_each_pair's_order": {"agree": 3, "disagree": 0}, "mean_difference": -5.9, "mean_absolute_difference_as_percent_of_the_mean_size": 13.2, "mean_absolute_difference_in_changes_between_members_as_percent_of_their_mean_size": 63.1}, "HSE06 against r²SCAN+rVV10": {"on_each_member's_sign": {"agree": 3, "disagree": 0}, "on_each_pair's_order": {"agree": 2, "disagree": 1}, "mean_difference": -6.83, "mean_absolute_difference_as_percent_of_the_mean_size": 19.8, "mean_absolute_difference_in_changes_between_members_as_percent_of_their_mean_size": 137.6}}}, {"quantity": "the monoclinic phase's mean static permittivity", "methods_and_checks": ["DFT, for one domain at 0 K, from structures that the learned potential PET-MAD proposed. Each functional has its own relaxations. Against measurements, the static permittivity of stress-free cells in r²SCAN+rVV10 had errors of −31 to +145% (8 values) in HfO2 and its alloys and −11 to +27% (6 values) in ZrO2 and its alloys."], "members": [{"member": "Hf0.5Zr0.5O2", "r²SCAN+rVV10": 18.3, "r²SCAN": 18.7, "PBEsol": 19.2, "LDA": 18.2, "HSE06": 18.0}, {"member": "HfO2", "r²SCAN+rVV10": 17.1, "r²SCAN": 17.5, "PBEsol": 18.1, "LDA": 17.3, "HSE06": 16.9}, {"member": "ZrO2", "r²SCAN+rVV10": 19.5, "r²SCAN": 19.9, "PBEsol": 20.4, "LDA": 19.2, "HSE06": 19.2}], "agreement": {"margin": 0.2, "all methods": {"on_each_member's_sign": {"agree": 3, "disagree": 0}, "on_each_pair's_order": {"agree": 3, "disagree": 0}}, "r²SCAN against r²SCAN+rVV10": {"on_each_member's_sign": {"agree": 3, "disagree": 0}, "on_each_pair's_order": {"agree": 3, "disagree": 0}, "mean_difference": 0.4, "mean_absolute_difference_as_percent_of_the_mean_size": 2.2, "mean_absolute_difference_in_changes_between_members_as_percent_of_their_mean_size": 0.0}, "PBEsol against r²SCAN+rVV10": {"on_each_member's_sign": {"agree": 3, "disagree": 0}, "on_each_pair's_order": {"agree": 3, "disagree": 0}, "mean_difference": 0.933, "mean_absolute_difference_as_percent_of_the_mean_size": 5.1, "mean_absolute_difference_in_changes_between_members_as_percent_of_their_mean_size": 4.2}, "LDA against r²SCAN+rVV10": {"on_each_member's_sign": {"agree": 3, "disagree": 0}, "on_each_pair's_order": {"agree": 3, "disagree": 0}, "mean_difference": -0.0667, "mean_absolute_difference_as_percent_of_the_mean_size": 1.1, "mean_absolute_difference_in_changes_between_members_as_percent_of_their_mean_size": 20.8}, "HSE06 against r²SCAN+rVV10": {"on_each_member's_sign": {"agree": 3, "disagree": 0}, "on_each_pair's_order": {"agree": 3, "disagree": 0}, "mean_difference": -0.267, "mean_absolute_difference_as_percent_of_the_mean_size": 1.5, "mean_absolute_difference_in_changes_between_members_as_percent_of_their_mean_size": 4.2}}}]}